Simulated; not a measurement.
{"formula": "UIBr2", "space_group": "Cmcm", "property": "effective masses", "method": {"name": "r²SCAN+rVV10 without spin–orbit coupling or phonons, as the bare bands' conductivity masses, averaged over each edge's carriers at 300 K", "program": "The DFT code and BoltzTraP2 26.3.1", "known_error": "We have no test on magnets or on f bands, whose masses depend strongly on the functional."}, "notes": ["The layers lie in the ac plane.", "A carrier's mass is the harmonic mean over directions.", "The distance to the next band is the least at one k-point, among the states within 0.1 eV of the edge.", "A density-of-states mass is that of one band with both spins which would hold as many carriers.", "The moments are held in their order, which a real crystal may have lost at 300 K. Another order, even of nearly the same energy, can halve or double a heavy mass.", "Values are capped at 50 mₑ. A heavier mass is only rough, and the interpolation's noise can make it far too light.", "In reality an actinide's 5f bands are much changed by spin–orbit coupling and by correlation, which are left out, so the figures for any edge that is made of them are only a rough guide.", "Coordinates of k are in the reciprocal axes of the conventional cell.", "The remaining notes are on the crystal's structure and ground state.", "A partly filled 5f shell has several states in r²SCAN, and a calculation can end in one that is up to 0.1 eV per atom above the lowest, with another gap and another ranking of the magnetic orders.", "The ground state's moments on uranium are the spins alone, without the orbital moments that spin–orbit coupling brings. The real moments on uranium, and their order, may be quite different, or they may vanish.", "r²SCAN puts the filled 5f levels of uranium too high and the empty ones too low, so the real gap may be much wider than r²SCAN's, as it was by 1.5 to 2 eV in our tests of three dioxides.", "With spin–orbit coupling a gap in r²SCAN+rVV10 is usually too narrow, so it needn't be nearer the real one than the gap without.", "r²SCAN+rVV10 can choose the wrong magnetic order, or give one to a crystal that really has none."], "caution": "Some of these results are doubtful; see the notes after them.", "values": {"electron_mass_mₑ": 0.52, "electron_masses_by_direction_mₑ": {"along a": 0.25, "along b": 1.1, "along c": 1.2}, "electron_mass_within_layers_mₑ": 0.42, "electron_density_of_states_mass_mₑ": 0.42, "effective_density_of_conduction_states_at_300_K_per_cm3": 6.8e+18, "conduction_bottom_at": "zone-boundary point k = (0, 1, 0)", "distance_to_the_next_conduction_band_of_its_spin_eV": 0.34, "distance_to_the_conduction_bottom_of_the_other_spin_eV": 0.61, "hole_mass_mₑ": 2.0, "hole_masses_by_direction_mₑ": {"along a": 0.71, "along c": 19, "along b": "over 50"}, "hole_mass_within_layers_mₑ": 1.4, "hole_density_of_states_mass_mₑ": 4.3, "effective_density_of_valence_states_at_300_K_per_cm3": 2.2e+20, "valence_top_at": "zone-boundary point k = (0, 1, 0)", "distance_to_the_next_valence_band_of_its_spin_eV": 0.0, "distance_to_the_valence_top_of_the_other_spin_eV": 1.85}, "structure": {"cell": {"a": 4.258, "b": 13.174, "c": 9.227}, "sites": [["U", "4c", 0, 0.2431, 0.25], ["I", "4c", 0, 0.5661, 0.25], ["Br", "8f", 0, 0.1527, 0.5659]], "relaxed_in": "r²SCAN+rVV10", "starting_structure": "a calculated one from the Alexandria database"}, "ground_state": {"method": "r²SCAN+rVV10", "program": "dft", "energy_above_hull_meV_per_atom": 9, "magnetic_order": "ferromagnetic", "kind_of_order_is_decided_in_this_method": false}, "notes_on_the_results": {"notes": ["Holes, whose edge lies at the zone-boundary point k = (0, 1, 0): 0.71 mₑ along a, 18.9 along c and 300 along b, with a harmonic mean of 2.04. Within the layers the mass runs from 0.71 mₑ along a to 18.9 along c, with a harmonic mean of 1.36. Their density-of-states mass, that of one band with both spins which would hold as many carriers as all their valleys do, is 4.31 mₑ. At the edge's own wavevector, the next band of its spin lies 0.04 eV lower. Among the states within 0.1 eV of the edge, that vertical distance falls to zero. The other spin's edge lies about 1.85 eV lower.", "The gap of these bands, 0.64 eV, is well under HSE06's, 1.66, so a light band's mass is probably too light.", "The remaining notes are on the crystal's structure and ground state.", "The magnetic order is undecided, since the lowest states are too close to rank with confidence.", "The gap depends on the order: in r²SCAN+rVV10 and on the same k-points, another state, with opposed spins and no net moment, has a gap that is 0.17 eV wider."]}, "run_times": {"this_property": ["r²SCAN+rVV10 single point with band energies, 7 runs (8 atoms, 192 k-points, spin-polarised): from 43 s (bands at 1 k-point) to 88 s (bands at 320 k-points) on 16 vCPUs (Intel Xeon), summing to 7.2 min.", "BoltzTraP2, band interpolation and Boltzmann transport (8 atoms, 8 bands, 321 irreducible k-points): 22 s on 4 vCPUs (AMD EPYC).", "Together these used 1.9 vCPU-hours."]}}